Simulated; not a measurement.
{"formula": "LaYIn2Se4", "space_group": "P2/m", "property": "band gap under pressure", "method": {"name": "r²SCAN+rVV10, from cells of slightly less and more volume with the shape and atoms relaxed, at 0 K", "program": "dft", "known_error": "In our tests of r²SCAN on nine mostly stiff crystals without moments, the gap's dE/d ln V was on average 1.0 eV from the measured one and its dE/dP 7 meV per GPa, though a soft crystal's error per GPa can be many times that."}, "caution": "The crystal's structure or ground state is in some doubt; see the notes after the results.", "values": {"gap_slope_with_pressure_meV_per_GPa": -166, "gap_slope_with_log_volume_eV": 6.67, "least_direct_gap_slope_with_log_volume_eV": 6.51, "hydrostatic_bulk_modulus_GPa": 40.3}, "structure": {"cell": {"a": 7.338, "b": 4.226, "c": 8.017, "beta": 107.63}, "sites": [["La", "1a", 0, 0, 0], ["Y", "1e", 0.5, 0.5, 0], ["In", "1f", 0, 0.5, 0.5], ["In", "1g", 0.5, 0, 0.5], ["Se", "2m", 0.274, 0, 0.7883], ["Se", "2n", 0.2509, 0.5, 0.2168]], "relaxed_in": "r²SCAN+rVV10", "starting_structure": "a calculated one from the Alexandria database"}, "ground_state": {"method": "r²SCAN+rVV10", "program": "dft", "energy_above_hull_meV_per_atom": 87, "band_gap_eV": 0.88, "magnetic_order": "none"}, "notes_on_the_results": {"notes": ["With 2% less and more volume (steps of 0.02 in ln V), and the shape and atoms relaxed, the pressure changes by +0.84 and −0.77 GPa, which is a bulk modulus of 40.3 GPa. Each 1% of volume changes a by 0.33%, b by 0.36% and c by 0.32%, and the angles too.", "The r²SCAN+rVV10 gap changes by −136 meV when squeezed and by +131 meV when stretched, so dE/d ln V is 6.67 eV and dE/dP is −165.6 meV per GPa.", "The least direct gap changes by −133 meV when squeezed and by +127 meV when stretched, so its dE/d ln V is 6.51 eV and its dE/dP is −161.7 meV per GPa.", "The remaining notes are on the crystal's structure and ground state.", "At its size, the gap in r²SCAN+rVV10 is typically 20 to 40% too narrow, by our tests, and can be under half the real one."]}, "run_times": {"this_property": ["r²SCAN+rVV10 relaxation in a fixed cell, 7 runs (8 atoms, 168 k-points): from 9 s (1 step) to 18 s (3 steps) on 16 vCPUs (AMD EPYC), summing to 87 s.", "r²SCAN+rVV10 single point with band energies, 3 runs (8 atoms, 36 k-points, bands at 48 k-points): 13 to 14 s each on 4 vCPUs (AMD EPYC), summing to 40 s.", "Together these used 26 vCPU-minutes."]}}